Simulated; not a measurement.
{"formula": "Li3BiZn2O6", "space_group": "C2/m", "property": "effective masses", "method": {"name": "r²SCAN without spin–orbit coupling or phonons, as the bare bands' conductivity masses, averaged over each edge's carriers at 300 K", "program": "The DFT code and BoltzTraP2 26.3.1", "known_error": "We have no test on bands as narrow as its holes', whose masses depend strongly on the functional, and whose real carriers often hop as small polarons, while in our tests the electrons' masses of 12 semiconductors were 8% off HSE06's."}, "notes": ["A carrier's mass is the harmonic mean over directions.", "The distance to the next band is the least at one k-point, among the states within 0.1 eV of the edge.", "Spin–orbit coupling on its heavy atoms can change the masses markedly.", "Coordinates of k are in the reciprocal axes of the conventional cell.", "The remaining notes are on the crystal's structure and ground state.", "The gap of an oxide of Zn, Cd, In or tetravalent Sn in r²SCAN is often half the real one."], "structure": {"cell": {"a": 5.317, "b": 9.213, "c": 5.226, "beta": 109.61}, "sites": [["Li", "2a", 0, 0, 0], ["Li", "4g", 0, 0.3213, 0], ["Bi", "2d", 0, 0.5, 0.5], ["Zn", "4h", 0, 0.1662, 0.5], ["O", "4i", 0.2487, 0, 0.7348], ["O", "8j", 0.2425, 0.3354, 0.7395]], "relaxed_in": "r²SCAN", "starting_structure": "a calculated one, made by putting other elements into a structure from the Materials Project or the Crystallography Open Database and relaxing it with the learned potential PET-OMat"}, "values": {"electron_mass_mₑ": 0.51, "electron_masses_by_direction_mₑ": {"at 15° from the normal to the bc plane": 0.48, "along b": 0.49, "at 15° from c": 0.58}, "electron_density_of_states_mass_mₑ": 0.5, "effective_density_of_conduction_states_at_300_K_per_cm3": 8.7e+18, "conduction_bottom_at": "Γ", "distance_to_the_next_conduction_band_eV": 4.01, "hole_mass_mₑ": 3.1, "hole_masses_by_direction_mₑ": {"along b": 2.4, "at 15° from [101]": 2.9, "at 14° from [10−1]": 4.8}, "hole_density_of_states_mass_mₑ": 7.3, "effective_density_of_valence_states_at_300_K_per_cm3": 4.9e+20, "valence_top_at": "near k = (0.4, 0, −0.62)", "distance_to_the_next_valence_band_eV": 0.0}, "ground_state": {"method": "r²SCAN", "program": "dft", "energy_above_hull_meV_per_atom": 18, "magnetic_order": "none"}, "run_times": {"this_property": ["r²SCAN single point with band energies, 5 runs (12 atoms, 80 k-points): from 5 s to 14 s (both of those: bands at 320 k-points) on 16 vCPUs, summing to 46 s.", "r²SCAN single point with band energies (12 atoms, 80 k-points, bands at 1 k-point): 11 s on 4 vCPUs (Intel Xeon).", "BoltzTraP2, band interpolation and Boltzmann transport (12 atoms, 5 bands, 668 irreducible k-points): 16 s on 4 vCPUs (AMD EPYC).", "Together these used 14 vCPU-minutes."]}}